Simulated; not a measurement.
{"material": "amorphous Zr₅₄Ta₂₄Ti₂₂ oxide", "nominal_atomic_percent": {"O": 67.95, "Ta": 7.69, "Ti": 7.05, "Zr": 17.31}, "how_its_cells_were_made": "The learned potential PET-MAD-S 1.6 cooled 6 melts of about 102 atoms (starting temperature 3500 to 4400 K) at 78 to 97 K/ps, with its pressure corrected to DFT's, to 45% of their starting temperature, and then to 300 K in a few ps. VASP, in r²SCAN+rVV10 without spin, then relaxed each glass's atoms and volume at 0 K. Springs kept the hot anions from pairing. So fast a quench leaves more disorder than a real glass has, and the composition may really crystallise or unmix.", "cell": "Number 2 of 6. One cell's values scatter about the glass's.", "atoms_in_the_cell": {"O": 70, "Ta": 8, "Ti": 7, "Zr": 18}, "structure": {"method": "A learned potential's quench, last relaxed in r²SCAN+rVV10 by our DFT code.", "cubic_cell_side_angstrom": 10.811, "positions_angstrom": {"O": [[0.4, 4.53, 7.39], [5.78, 9.47, 5.54], [4.31, 4.81, 6.71], [7.92, 6.07, 5.88], [6.45, 3.47, 6.72], [4.86, 10.32, 2.65], [2.03, 6.51, 7.67], [3.95, 7.85, 2.85], [2.69, 5.91, 3.54], [2.44, 10.41, 7.61], [1.12, 8.33, 9.63], [3.86, 10.8, 10.47], [6.65, 1.14, 7.45], [4.1, 2.54, 8.36], [2.95, 3.27, 3.49], [5.11, 5.43, 1.25], [4.15, 5.69, 9.37], [10.23, 7.25, 7.08], [2.29, 0.63, 2.52], [5.53, 7.76, 0.17], [0.42, 6.28, 2.3], [6.55, 10.03, 0.59], [4.93, 4.8, 3.98], [1.81, 5.0, 9.69], [4.35, 2.88, 1.18], [1.42, 1.11, 5.31], [0.62, 0.31, 9.55], [8.6, 0.57, 2.23], [8.04, 8.72, 6.65], [6.16, 1.45, 2.02], [8.91, 0.33, 10.22], [1.58, 2.44, 7.99], [2.16, 2.21, 10.73], [7.93, 0.15, 5.57], [9.32, 3.64, 6.09], [7.66, 5.64, 0.17], [6.56, 6.84, 8.65], [1.4, 8.79, 3.07], [8.81, 4.84, 2.74], [2.61, 7.28, 0.59], [0.39, 5.86, 5.1], [5.06, 1.6, 4.9], [3.05, 7.47, 5.56], [2.23, 3.74, 5.84], [10.21, 5.09, 10.76], [9.31, 7.89, 10.23], [9.29, 8.48, 4.49], [9.94, 1.11, 6.96], [10.42, 10.59, 4.04], [7.12, 9.39, 8.77], [10.41, 9.6, 1.2], [3.28, 10.08, 4.85], [8.7, 5.48, 8.26], [5.55, 6.96, 5.89], [6.19, 1.51, 10.03], [7.73, 2.29, 4.19], [3.82, 8.24, 8.84], [8.26, 2.8, 0.77], [6.16, 7.11, 3.45], [10.72, 3.06, 4.18], [8.52, 7.95, 2.03], [0.16, 3.33, 1.8], [0.92, 9.03, 5.79], [2.26, 4.6, 1.42], [6.38, 4.25, 9.24], [7.26, 9.51, 3.36], [9.77, 9.56, 8.25], [8.39, 2.53, 8.51], [4.98, 10.25, 7.85], [10.42, 2.79, 9.87]], "Ta": [[5.79, 5.89, 10.4], [4.37, 6.66, 4.32], [10.52, 9.44, 10.08], [1.05, 3.7, 0.12], [1.68, 10.55, 4.05], [7.39, 1.02, 0.6], [9.27, 9.62, 2.77], [2.58, 7.0, 9.53]], "Ti": [[2.04, 7.32, 2.34], [9.82, 1.32, 8.95], [6.7, 10.14, 7.02], [3.93, 4.26, 2.13], [5.9, 2.54, 8.5], [1.12, 7.19, 6.12], [9.79, 5.36, 6.66]], "Zr": [[8.66, 4.11, 9.86], [8.51, 7.68, 8.43], [5.35, 9.45, 9.71], [8.01, 2.15, 6.26], [3.66, 9.28, 6.6], [0.47, 2.64, 6.17], [6.4, 0.57, 3.89], [3.94, 0.95, 1.45], [1.13, 4.47, 3.37], [2.59, 4.35, 7.83], [6.31, 5.49, 7.12], [9.1, 2.92, 2.78], [7.36, 7.82, 4.91], [9.32, 6.23, 1.42], [2.56, 0.99, 8.98], [9.85, 9.76, 6.1], [4.15, 3.34, 5.17], [5.79, 8.64, 2.08]]}}, "density": {"method": "The volume that VASP's r²SCAN+rVV10 gave after the learned potential's quench.", "known_error": "It was 4% from the measured density (root mean square) in 45 oxide glasses and dense films.", "g_per_cm3": 5.97}, "thermal_conductivity": {"method": "Calculated by the harmonic theory of Allen and Feldman, in r²SCAN+rVV10 without spin, by our plane-wave PAW DFT code. That relaxed the cell's atoms again at its volume, to 0.003 eV/Å, and found its force constants by perturbation theory, at 500 eV and Γ. They were interpolated to 4×4×4 wavevectors, with the long-ranged forces of the Born charges. A mode's diffusivity sums its couplings to the others by the heat flux, and we gave that sum's delta function a Gaussian's standard deviation of 1.1 meV, which is four spacings of the lower half of the modes. The modes have Bose–Einstein statistics, and the structure is frozen at every temperature. Anharmonicity, the long free paths of sound waves, any electrons' heat and a film's interfaces are left out.", "known_error": "It usually reads low, and it failed its check on films. For about 55 bulk oxide glasses at room temperature, it gave a median 0.8 of the measured value, and 0.65 to 1.1 for eight in ten. About a quarter of those were measured as diffusivities, which we multiplied by our own heat capacities. For 19 oxide and nitride films the median was 0.8 too, but that range was 0.5 to 1.6, and it predicted the changes between one laboratory's films no better than assuming none. In–Zn and In–Ga–Zn oxides read 0.45 to 0.75, and no oxide of Hf or Zr could be checked. Other temperatures are nearly unchecked, and the cold values can be much lower still, as Si₃N₄'s was at 100 K.", "at_300_k_w_per_m_k": 0.959, "along_x_y_and_z_at_300_k_w_per_m_k": [0.936, 0.999, 0.943], "by_temperature_w_per_m_k": {"100 K": 0.453, "150 K": 0.646, "200 K": 0.786, "250 K": 0.887, "300 K": 0.959, "400 K": 1.05, "500 K": 1.1, "600 K": 1.13}}, "dielectric_response": {"method": "Perturbation theory in r²SCAN+rVV10 by our DFT code, on a shifted 2×2×2 mesh, with the ions' part from the harmonic modes at Γ. One soft mode can dominate that part in a cell.", "known_error": "These weren't themselves checked against measurements. In 356 oxide cells both constants were a median 2% above those of a method in VASP, whose static constant erred by about 25% against measured oxides. That one was 1.6 to 1.8 times too high for five of nine films with much La or Zr, and only 0.4 to 0.6 of the four highest measured constants, those of Nb₂O₅, SrTa₂O₆, LaLuO₃ and a bismuth borate.", "electronic_dielectric_constant": 4.92, "static_dielectric_constant": 26.9, "mean_born_charges_e": {"O": -2.63, "Ta": 6.69, "Ti": 4.93, "Zr": 5.35}}, "run_times": ["r²SCAN+rVV10 relaxation, perturbation theory with a field and Allen–Feldman sums in our DFT code (103 atoms): 618 s on 16 vCPUs (AMD EPYC)."]}